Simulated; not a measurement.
{"formula": "LiCrUSe4", "space_group": "Imma", "property": "plasma frequency and Fermi velocity", "method": {"name": "r²SCAN", "program": "The DFT code and BoltzTraP2 26.3.1", "known_error": "In our tests on 28 metals, its plasma frequencies missed the measured ones by 13% in the median and were mostly too high, most of all in the magnets Fe and FeSn, at 1.7 and 2.6 times the measured."}, "notes": ["BoltzTraP2 interpolated the bands from 280 irreducible k-points. The sums over the Fermi surface are at 300 K, without spin–orbit coupling. The plasma frequency is Drude's, unscreened. All electrons are taken to have one mean free path λ, which isn't calculated. Correlations that make electrons heavier are left out.", "In reality an actinide's 5f bands are much changed by spin–orbit coupling and by correlation, which are left out, so these figures are only a rough guide wherever those bands reach the Fermi level.", "These are the figures of the magnetic order that is given, and can change much with that order.", "The remaining notes are on the crystal's structure and ground state.", "A partly filled 5f shell has several states in r²SCAN, and a calculation can end in one that is up to 0.1 eV per atom above the lowest, with another gap and another ranking of the magnetic orders.", "The ground state's moments on uranium are the spins alone, without the orbital moments that spin–orbit coupling brings. The real moments on uranium, and their order, may be quite different, or they may vanish.", "r²SCAN puts the filled 5f levels of uranium too high and the empty ones too low, which can close a gap, and then makes its magnetic order unreliable.", "r²SCAN can give a metal moments that are too large, or that the real one lacks, and can choose the wrong order."], "caution": "Some of these results are doubtful; see the notes after them.", "structure": {"cell": {"a": 7.676, "b": 8.431, "c": 10.734}, "sites": [["Li", "4e", 0, 0.25, 0.6421], ["Cr", "4c", 0.25, 0.25, 0.25], ["U", "4a", 0, 0, 0], ["Se", "8h", 0, 0.0433, 0.2597], ["Se", "8i", 0.2461, 0.25, 1.008]], "relaxed_in": "r²SCAN", "starting_structure": "a calculated one from the Alexandria database"}, "values": {"plasma_frequency_eV": 0.18, "rms_fermi_velocity_1e5_m_per_s": 1.25, "resistivity_times_mean_free_path_1e-16_ohm_m2": null, "lowest_plasma_frequency_eV": 0.14, "highest_plasma_frequency_eV": 0.22, "resistivity_times_mean_free_path_along_best_axis_1e-16_ohm_m2": null, "resistivity_times_mean_free_path_along_worst_axis_1e-16_ohm_m2": null, "spin_polarisation_of_current_percent": 100}, "ground_state": {"method": "r²SCAN", "program": "dft", "energy_above_hull_meV_per_atom": 32, "magnetic_order": "ferromagnetic"}, "notes_on_the_results": {"notes": ["The plasma frequency is 0.22 eV along b, 0.18 along a and 0.14 along c, with a root mean square of 0.18.", "The resistivity times λ is 1400 × 10⁻¹⁶ Ω m² along b, 2500 along a and 3500 along c, with a harmonic mean of 2100. A product of over 999 isn't given as a value, since it is only rough, and the k-mesh's noise can make it far too low.", "The mean plasma frequency is 0.18 eV for the majority spin and 0.00 eV for the minority spin, which add in squares. In these sums the two spins have 0.02 and 0.00 states per eV and atom. With one relaxation time, the current's spin polarisation is 100%, in favour of the majority spin.", "A plasma frequency under 0.2 eV may be mostly the k-mesh's noise.", "In this method it has few carriers, whose number rests on a slight overlap of the bands, so these figures are only rough.", "The remaining notes are on the crystal's structure and ground state.", "The gap depends on the magnetic order: on the k-points of the final runs in r²SCAN, an order with opposed spins at +17.6 meV per Cr or U atom has a gap of about 0.4 eV, where the given order has none.", "The ground state's bands, in r²SCAN, touch or overlap only slightly, and that functional can close a real gap.", "Spin–orbit coupling takes the ground state's density of states at the Fermi level from 0.03 to 0.08 per eV per atom."]}, "run_times": {"this_property": ["r²SCAN single point with band energies, 5 runs (14 atoms, 320 k-points, spin-polarised): from 64 s (bands at 46 k-points) to 2.8 min (bands at 320 k-points) on 16 vCPUs (Intel Xeon), summing to 9.9 min.", "BoltzTraP2, band interpolation and Boltzmann transport, 3 runs (14 atoms): from 2 s (5 bands, 280 irreducible k-points) to 4 s (6 bands, 106 irreducible k-points) on 4 vCPUs (AMD EPYC), summing to 9 s.", "Together these used 2.7 vCPU-hours."]}}